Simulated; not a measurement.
{"formula": "HfTi2Ga", "space_group": "Cmcm", "property": "magnetic ground state among collinear orders", "method": {"name": "r²SCAN", "program": "dft", "known_error": "On metals with no moment on V to Ni or in an f shell in our tests, it told rightly whether a magnet has a net moment or is an antiferromagnet in 4 of 7, gave moments to 7 of 18 that have no magnetic order, and made weak magnets' moments several times too large. Its competing phases and elements may have used any of our builds. Put on one zero, their energies agreed within 0.13 meV per atom in nine of ten, but about one magnetic run in fifty ended in another state."}, "notes": ["The moments are spins alone, and a site's is that within a sphere whose radius is about 0.4 of its atom's shortest bond.", "A label such as Ti1 counts that element's sites, in the structure's order.", "The values with spin–orbit coupling rest on a further run, with no atom moved and the spins started along c. All the others leave it out.", "r²SCAN can give a metal moments that are too large, or that the real one lacks, and can choose the wrong order."], "caution": "Some of these results are doubtful; see the notes after them.", "values": {"magnetic_order": "antiferromagnetic", "kind_of_order_is_decided_in_this_method": true, "net_moment_μB_per_formula_unit": 0.0, "site_moments_μB": {"Ti1": [0.6, -0.6], "Ti2": [0.54, -0.54]}, "with_spin_orbit": {"sizes_of_spin_moments_μB": {"Ti": 0.58}}, "without_it_on_the_same_k_points": {"sizes_of_spin_moments_μB": {"Ti": 0.58}}, "list_of_orders": [{"order": "the ground state's order (spins opposed in all of the Ti1–Ti1 pairs at 2.80 Å)", "energy_meV_per_magnetic_atom": -5.4}, {"order": "parallel spins (no moment on Ti)", "energy_meV_per_magnetic_atom": 0}]}, "structure": {"cell": {"a": 3.894, "b": 19.482, "c": 3.795}, "sites": [["Hf", "4c", 0, 0.1958, 0.25], ["Ti", "4c", 0, 0.5561, 0.25], ["Ti", "4c", 0, 0.9393, 0.25], ["Ga", "4c", 0, 0.3394, 0.25]], "relaxed_in": "r²SCAN", "starting_structure": "a calculated one from the Alexandria database"}, "ground_state": {"method": "r²SCAN", "program": "dft", "energy_above_hull_meV_per_atom": 40}, "notes_on_the_results": {"notes": ["By their coarse meshes of k-points, the list's energies can be several meV off.", "Spins are parallel out to 2.72 Å, and opposed in all of the Ti1–Ti1 pairs at 2.89 Å and in all of the Ti1–Ti2 pairs at 2.99 Å. The spins form alternating (010) layers, 2.3 to 7.5 Å apart.", "This is the lowest state found from ten collinear starts. The list's distances and energies, per Ti, are from rougher runs with fewer k-points, on the structure relaxed from parallel spins. With the two compared states relaxed and with the full k-points, this state lies 13.6 meV per Ti below parallel spins."]}}